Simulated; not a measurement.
{"formula": "WGe2", "space_group": "Pnma", "property": "phonon-limited electrical resistivity", "method": {"name": "Harmonic phonons and their coupling to the electrons by linear response in r²SCAN, without spin–orbit coupling, and then the Boltzmann equation, whose result our own script scales to the converged plasma energy", "program": "dft", "known_error": "In our tests it gave 0.35 to 1.6 times the measured resistivities of 37 compounds, and typically 0.85 times."}, "notes": ["The mesh of phonons stands for a supercell 13 Å wide. The electrons' smearing of 0.4 eV, with which the phonons were calculated, can hide a weak charge-density wave. For the sums over the Fermi surface, the phonons and their coupling were interpolated onto a much denser mesh.", "The resistivity that is given without an axis is the inverse of the conductivity's mean over directions, the mean free path is a mean too, and the plasma energy a root mean square.", "Spin–orbit coupling is left out, which may matter with W.", "In our tests on 20 superconductors, λ in r²SCAN was typically 1.5 times the value inferred from experiment."], "caution": "The crystal's structure or ground state is in some doubt; see the notes after the results.", "values": {"resistivity_300K_microohm_cm": 36, "resistivity_by_axis_300K_microohm_cm": {"a": 45, "b": 30, "c": 35}, "resistivity_rise_300K_percent_per_K": 0.38, "resistivity_77K_microohm_cm": 4.5, "resistivity_of_8nm_wire_along_best_of_three_axes_300K_microohm_cm": 92, "current_weighted_mean_free_path_300K_nm": 22, "drude_lifetime_300K_fs": 50, "electronic_thermal_conductivity_by_wiedemann_franz_300K_W_per_m_K": 20, "plasma_energy_eV": 1.6, "plasma_energy_by_axis_eV": {"a": 1.5, "b": 1.8, "c": 1.6}, "root_mean_square_fermi_speed_1e6_m_per_s": 0.38, "states_of_both_spins_at_fermi_level_per_eV_per_atom": 0.11, "electron_phonon_coupling_lambda": 0.08, "transport_electron_phonon_coupling": 0.09, "phonon_energy_below_which_half_of_the_transport_coupling_lies_meV": 23, "phonon_energy_below_which_half_of_the_resistivity_at_77K_lies_meV": 17}, "structure": {"cell": {"a": 6.377, "b": 3.466, "c": 8.539}, "sites": [["W", "4c", 0.2486, 0.25, 0.1706], ["Ge", "4c", 0.0645, 0.25, 0.8685], ["Ge", "4c", 0.1337, 0.25, 0.4598]], "relaxed_in": "r²SCAN", "starting_structure": "a calculated one from the Materials Project"}, "ground_state": {"method": "r²SCAN", "program": "dft", "energy_above_hull_meV_per_atom": 69, "magnetic_order": "none"}, "notes_on_the_results": {"notes": ["In μΩ cm, the resistivity is 1207 times the transport coupling, λ_tr, over the square of the plasma energy in eV, times 0.94 for how fully 300 K excites the phonons, and times 0.98 for the rest: the current favours the states that scatter least, and the bands change within kT of the Fermi level. The rise with temperature and the value at 77 K are by Ziman's formula, which at 77 K lay 10 to 80% above the full Boltzmann equation in our tests.", "The wire is a square one along b, the best of three directions at right angles, whose walls scatter every electron diffusely. Wires in other directions may differ: in our two tests on cubic metals, they gave up to 7% more in NiAl, and about twice as much in ReO₃.", "The mean free path isn't scaled to the converged plasma energy, and its convergence with the mesh for the Fermi surface wasn't checked. With an eighth of the points on the mesh for the Fermi surface, the resistivity comes out 2% higher, and changes by up to 4% along single directions, and the wire's differs by under 1%. The full mesh's density of states is within 3% of the converged one. The phonons' own mesh wasn't refined. At q = (0, 0, 0.5), q = (0, 0.5, 0.5), q = (0.5, 0, 0) and q = (0.5, 0.5, 0) in the reciprocal axes of the cell that is given, where a distortion would double the primitive cell, the phonons are merely interpolated, so an instability there could be missed.", "The remaining notes are on the crystal's structure and ground state.", "Learned potentials relaxed some other structures of this formula and put them higher, and DFT didn't calculate them, so one may still be lower."]}, "run_times": {"this_property": ["r²SCAN single point (12 atoms, 60 k-points): 9 s on 4 vCPUs (Intel Xeon Platinum 8259CL).", "r²SCAN single point (12 atoms, 490 k-points): 11 s on 16 vCPUs (Intel Xeon 6975P-C).", "r²SCAN relaxation (12 atoms, 192 k-points, 2 steps): 77 s on 4 vCPUs (AMD EPYC 7R43).", "r²SCAN DFPT electron–phonon coupling with its ground state, Boltzmann resistivity and Eliashberg equations (12 atoms, 216 k-points, 8-point q-mesh, 4,096-point fine k- and q-mesh): 49 min on 60 vCPUs (Intel Xeon).", "Together these used 49 vCPU-hours."]}}